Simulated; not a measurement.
{"formula": "BaAg2BSe4", "space_group": "I-42m", "property": "plasma frequency and Fermi velocity", "method": {"name": "r²SCAN", "program": "The DFT code and BoltzTraP2 26.3.1", "known_error": "In our tests on 28 metals, its plasma frequencies missed the measured ones by 13% in the median and were mostly too high, most of all in the magnets Fe and FeSn, at 1.7 and 2.6 times the measured."}, "notes": ["BoltzTraP2 interpolated the bands from 114 irreducible k-points. The sums over the Fermi surface are at 300 K, without spin–orbit coupling. The plasma frequency is Drude's, unscreened. All electrons are taken to have one mean free path λ, which isn't calculated. Correlations that make electrons heavier are left out."], "structure": {"cell": {"a": 6.865, "c": 8.007}, "sites": [["Ag", "4d", 0, 0.5, 0.25], ["Ba", "2a", 0, 0, 0], ["B", "2b", 0, 0, 0.5], ["Se", "8i", 0.1785, 0.1785, 0.3603]], "relaxed_in": "r²SCAN", "starting_structure": "a calculated one from the Alexandria database"}, "values": {"plasma_frequency_eV": 2.28, "rms_fermi_velocity_1e5_m_per_s": 3.06, "resistivity_times_mean_free_path_1e-16_ohm_m2": 32.3, "lowest_plasma_frequency_eV": 2.24, "highest_plasma_frequency_eV": 2.3, "resistivity_times_mean_free_path_along_best_axis_1e-16_ohm_m2": 31.7, "resistivity_times_mean_free_path_along_worst_axis_1e-16_ohm_m2": 33.4}, "ground_state": {"method": "r²SCAN", "program": "dft", "energy_above_hull_meV_per_atom": 4, "magnetic_order": "none"}, "notes_on_the_results": {"notes": ["The plasma frequency is 2.30 eV in the ab plane and 2.24 along c, with a root mean square of 2.28. On their own k-mesh, these sums have 0.50 states per eV and atom at the Fermi level.", "The resistivity times λ is 31.7 × 10⁻¹⁶ Ω m² in the ab plane and 33.4 along c, with a harmonic mean of 32.3."]}, "run_times": {"this_property": ["r²SCAN single point with band energies, 2 runs (8 atoms, 256 k-points): 24 s (bands at 46 k-points) and 27 s (bands at 114 k-points) on 4 vCPUs (AMD EPYC).", "r²SCAN single point with band energies (8 atoms, 256 k-points, bands at 320 k-points): 32 s on 16 vCPUs (AMD EPYC).", "BoltzTraP2, band interpolation and Boltzmann transport, 2 runs (8 atoms, 3 bands): 3 s (46 irreducible k-points) and 4 s (114 irreducible k-points) on 4 vCPUs (AMD EPYC).", "Together these used 12 vCPU-minutes."]}}